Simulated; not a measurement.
{"material": "amorphous SiO₂/largely crystalline HfO₂ with an oxide layer of 50% Li and 50% U", "family": "dipole layers between amorphous silica and largely crystalline hafnia", "design": {"dopant": "Li", "codopant": "U", "share": 50}, "added_cations_1e14_per_cm2": {"Li": 3.63, "U": 3.63}, "method": "Learned potentials made this structure. NEP89 quenched the two films, and PET-MAD relaxed them, and then, with every mass set to 25 u, melted the middle of the stack at 5000 K, held it at 3200 K for 4.5 ps, cooled it to 1400 K in 9 ps and then to 100 K, and relaxed it. r²SCAN at 500 eV (PAW, Γ point, dipole correction) then relaxed it for up to 12 steps, towards 0.12 eV/Å. Atoms tagged 0 stayed where the potentials put them, and those tagged 2 moved as one body. The undoped stacks' and crystalline oxides' values were calculated beforehand in the DFT code, with the same PAW files. A threshold shift is the vacuum step of a blank, which is the same stack with a layer of HfO₂, less this stack's.", "check_against_measurements": "This method missed its check: for six elements, differences between mean shifts were 0.32 V off, where 0.25 was allowed and predicting no change gives 0.44. That supports a large change's direction, and not its size. The other quantities are unchecked. No measured shift was compared for Li. No measured shift was compared for U.", "limits": "There is no silicon channel, gate metal or fixed charge, and the layer was put at the interface by hand. The potentials have no explicit long-range electrostatics. PET-MAD's energies favour large dipoles more than r²SCAN's do, so it probably exaggerates differences between layers. The slab's free faces can set its gap. The melt's height is fixed by an assumed volume for each oxide, which the added thickness mostly repeats.", "note": "This is one small glass. Its step scatters from glass to glass by 0.6 to 1.2 V, depending on the layer, so only the mean of many is a prediction. A state's shares are as the DFT code divides it among the atoms, and another division would give other shares.", "zero_of_the_shifts": "The blank only adds HfO₂ to HfO₂, which should shift nothing, yet its vacuum step lies 0.26 ± 0.05 V from that of the stack with no layer, for an unknown cause. So the zero of these shifts is unsure by about that much, and those from the blank were mostly more negative than the measured ones.", "threshold_shift_of_all_cells_V": {"mean": -0.603, "standard_error": 0.077, "cells": 122, "mean_from_the_stack_with_no_layer": -0.338}, "r2SCAN": {"vacuum_step_hafnia_less_silica_eV": 0.488, "slab_gap_eV": 1.303, "highest_filled_state_shares": {"O": 0.95, "Si": 0.0, "Hf": 0.04, "U": 0.0, "Li": 0.0}, "lowest_empty_state_shares": {"O": 0.08, "Si": 0.0, "Hf": 0.0, "U": 0.92, "Li": 0.0}, "threshold_shift_V": -2.415, "largest_force_left_eV_per_angstrom": 0.108, "dopants": {"Li": {"effective_coordination_number": 3.63, "oxygen_bond_angstrom": 2.01, "share_of_its_oxygens_on_Si": 0.43, "share_of_its_oxygens_on_Hf": 0.5}, "U": {"effective_coordination_number": 4.72, "oxygen_bond_angstrom": 2.024, "share_of_its_oxygens_on_Si": 0.24, "share_of_its_oxygens_on_Hf": 0.57}}, "Si_O_Si_bridges": 42, "oxygens_on_one_Si": 12, "O_O_bonds": 0}, "structure_from_the_learned_potentials": {"cell_angstrom": [10.5, 10.5, 29.0], "elements": "O O O O Si O O Si Si Si O O Si O O O O Si Si O O O O O Si Si O Si O O O O O Si Si Si O Si Si Si Si O O O O O O Si O O O O O O O O O O Si Si Si O O Si O O Si O O O Si O O O O O Hf O O Hf O O O O Hf O O O O O O O Hf O Hf O Hf O O Hf O O Hf Hf Hf Hf O Hf Hf O O Hf O O Hf O O O O O O Hf Hf O Hf O O O O O Hf Hf Hf O O Hf O Hf O O Hf O O O O U U O O O O Li O O Li O Li O O U U O O O Li O", "tags": "1011010000011000100100010110010101111111100011011001010111101110100100012111122221221221111122111222111211122112121221212111211212122222122112221111111111111111111111", "positions_angstrom": [[2.262, 7.088, 10.35], [8.428, 9.501, 7.448], [1.338, 2.45, 9.544], [7.901, 4.976, 10.833], [6.46, 1.243, 5.972], [6.8, 9.378, 12.023], [7.334, 5.438, 5.688], [0.918, 10.482, 6.486], [5.293, 10.36, 8.216], [8.407, 6.592, 6.147], [3.147, 2.494, 6.055], [5.717, 6.019, 17.642], [5.878, 1.485, 10.587], [2.041, 4.934, 6.025], [6.105, 4.55, 7.938], [6.341, 0.931, 7.564], [5.37, 0.14, 9.8], [0.314, 2.493, 8.298], [7.405, 8.448, 8.143], [1.397, 10.36, 10.134], [0.814, 1.424, 7.208], [8.409, 8.034, 5.316], [5.873, 8.886, 7.755], [6.444, 6.828, 11.798], [0.693, 5.272, 6.892], [9.028, 7.666, 13.925], [5.918, 4.41, 19.799], [3.574, 0.929, 6.1], [9.287, 2.164, 8.692], [5.24, 5.246, 10.084], [3.861, 0.274, 7.576], [10.112, 1.553, 11.185], [2.281, 0.068, 5.588], [0.344, 9.495, 9.229], [3.346, 7.488, 11.519], [9.217, 5.574, 11.739], [5.85, 4.307, 12.476], [0.864, 6.641, 9.7], [9.015, 1.204, 10.03], [2.303, 2.349, 13.432], [1.204, 1.36, 10.767], [7.872, 6.982, 7.639], [10.147, 10.115, 5.537], [5.003, 0.852, 5.302], [5.685, 1.398, 12.149], [10.484, 7.996, 9.643], [0.218, 3.897, 7.557], [6.317, 5.307, 11.322], [9.611, 6.446, 14.84], [9.927, 5.966, 6.122], [1.153, 6.205, 8.12], [7.241, 8.315, 9.747], [7.592, 0.254, 5.311], [2.823, 8.389, 12.751], [3.555, 4.084, 8.065], [5.203, 2.718, 9.726], [4.617, 8.235, 10.759], [3.742, 6.072, 12.143], [8.931, 4.973, 14.633], [6.264, 4.364, 6.306], [6.228, 8.234, 11.032], [9.416, 10.238, 9.539], [10.452, 5.601, 10.624], [4.898, 4.13, 8.979], [7.34, 5.211, 14.906], [6.743, 2.852, 5.857], [3.355, 4.049, 6.44], [9.294, 4.581, 13.04], [0.94, 9.397, 7.69], [4.732, 4.597, 5.751], [8.635, 9.6, 5.839], [7.513, 1.638, 10.348], [4.546, 9.568, 21.883], [0.423, 2.729, 17.863], [6.536, 1.494, 15.126], [3.176, 6.04, 18.146], [4.305, 4.901, 13.573], [7.314, 0.822, 23.643], [2.017, 9.566, 21.677], [0.774, 2.568, 23.265], [7.314, 7.824, 23.654], [5.945, 8.011, 19.308], [7.314, 4.317, 23.649], [4.871, 4.322, 23.691], [4.298, 7.731, 18.207], [4.871, 7.816, 23.694], [4.55, 2.57, 21.878], [3.132, 2.881, 17.822], [3.246, 7.752, 20.089], [0.519, 5.767, 17.78], [3.217, 4.211, 20.032], [8.561, 0.669, 13.547], [6.019, 2.569, 23.272], [9.793, 9.568, 21.886], [6.935, 2.507, 19.536], [2.374, 7.42, 15.673], [1.908, 2.549, 19.455], [4.872, 0.821, 23.694], [7.265, 6.077, 21.694], [6.018, 9.568, 23.275], [8.328, 2.576, 18.01], [8.323, 7.764, 20.11], [6.365, 6.788, 15.737], [0.769, 6.069, 23.268], [4.456, 4.425, 18.417], [9.535, 0.88, 18.186], [2.233, 1.634, 11.941], [3.431, 7.818, 22.163], [6.014, 6.069, 23.275], [3.518, 1.74, 14.319], [8.438, 4.388, 19.983], [8.678, 7.82, 22.176], [2.598, 3.915, 13.314], [7.264, 9.57, 21.69], [7.157, 6.158, 19.513], [4.548, 6.07, 21.875], [10.126, 4.322, 23.696], [5.121, 8.315, 16.422], [2.068, 7.822, 23.641], [9.774, 0.924, 16.151], [9.794, 6.072, 21.882], [7.286, 9.56, 19.579], [1.888, 9.469, 19.6], [8.497, 0.925, 20.052], [3.434, 4.32, 22.16], [8.418, 9.778, 18.001], [3.113, 9.326, 18.057], [2.021, 2.571, 21.677], [0.678, 4.305, 19.802], [2.068, 4.315, 23.634], [1.68, 6.145, 19.552], [3.436, 0.819, 22.16], [8.682, 4.321, 22.174], [10.127, 0.82, 23.694], [9.797, 2.572, 21.882], [0.773, 9.566, 23.267], [8.305, 5.876, 17.868], [8.684, 0.82, 22.172], [2.067, 0.816, 23.631], [0.734, 7.881, 19.506], [0.07, 0.193, 14.546], [2.018, 6.075, 21.681], [10.125, 7.817, 23.698], [7.27, 2.574, 21.688], [9.004, 7.052, 12.372], [9.705, 4.413, 18.107], [4.566, 2.153, 16.113], [4.89, 9.809, 14.048], [6.037, 0.701, 19.444], [4.819, 6.612, 14.553], [9.997, 8.919, 13.907], [7.948, 3.749, 9.271], [7.564, 8.102, 14.589], [3.092, 0.893, 20.054], [0.365, 2.692, 15.851], [4.504, 0.471, 16.766], [4.334, 0.419, 18.73], [4.556, 3.99, 15.539], [0.881, 2.014, 14.127], [6.733, 0.121, 13.659], [3.408, 8.634, 14.846], [5.733, 2.889, 17.779], [9.456, 3.906, 15.724], [1.886, 10.04, 15.018], [8.15, 2.356, 15.924], [0.722, 0.6, 19.196]]}, "structure_after_r2SCAN": {"cell_angstrom": [10.5, 10.5, 29.0], "elements": "O O O O Si O O Si Si Si O O Si O O O O Si Si O O O O O Si Si O Si O O O O O Si Si Si O Si Si Si Si O O O O O O Si O O O O O O O O O O Si Si Si O O Si O O Si O O O Si O O O O O Hf O O Hf O O O O Hf O O O O O O O Hf O Hf O Hf O O Hf O O Hf Hf Hf Hf O Hf Hf O O Hf O O Hf O O O O O O Hf Hf O Hf O O O O O Hf Hf Hf O O Hf O Hf O O Hf O O O O U U O O O O Li O O Li O Li O O U U O O O Li O", "tags": "1011010000011000100100010110010101111111100011011001010111101110100100012111122221221221111122111222111211122112121221212111211212122222122112221111111111111111111111", "positions_angstrom": [[2.197, 7.187, 10.348], [8.428, 9.501, 7.448], [1.354, 2.445, 9.52], [7.847, 4.972, 10.762], [6.46, 1.243, 5.972], [6.83, 9.394, 11.933], [7.334, 5.438, 5.688], [0.918, 10.482, 6.486], [5.293, 10.36, 8.216], [8.407, 6.592, 6.147], [3.147, 2.494, 6.055], [5.634, 5.975, 17.472], [5.882, 1.485, 10.587], [2.041, 4.934, 6.025], [6.105, 4.55, 7.938], [6.341, 0.931, 7.564], [5.366, 0.15, 9.793], [0.314, 2.493, 8.298], [7.405, 8.448, 8.143], [1.378, 10.332, 10.121], [0.814, 1.424, 7.208], [8.409, 8.034, 5.316], [5.873, 8.886, 7.755], [6.403, 6.823, 11.798], [0.693, 5.272, 6.892], [9.015, 7.644, 13.794], [5.845, 4.348, 19.587], [3.574, 0.929, 6.1], [9.287, 2.164, 8.692], [5.207, 5.279, 10.05], [3.861, 0.274, 7.576], [10.13, 1.548, 11.162], [2.281, 0.068, 5.588], [0.314, 9.48, 9.218], [3.323, 7.503, 11.505], [9.186, 5.545, 11.641], [5.795, 4.3, 12.425], [0.838, 6.654, 9.682], [9.012, 1.202, 10.028], [2.27, 2.341, 13.335], [1.212, 1.344, 10.722], [7.872, 6.982, 7.639], [10.147, 10.115, 5.537], [5.003, 0.852, 5.302], [5.697, 1.394, 12.148], [10.417, 7.98, 9.592], [0.218, 3.897, 7.557], [6.28, 5.312, 11.291], [9.623, 6.424, 14.689], [9.927, 5.966, 6.122], [1.153, 6.205, 8.12], [7.231, 8.274, 9.733], [7.592, 0.254, 5.311], [2.873, 8.386, 12.782], [3.555, 4.084, 8.065], [5.22, 2.729, 9.731], [4.601, 8.237, 10.74], [3.67, 6.047, 12.054], [8.922, 4.96, 14.498], [6.264, 4.364, 6.306], [6.21, 8.221, 11.011], [9.394, 10.234, 9.533], [10.429, 5.569, 10.542], [4.898, 4.13, 8.979], [7.332, 5.21, 14.737], [6.743, 2.852, 5.857], [3.355, 4.049, 6.44], [9.29, 4.539, 12.919], [0.94, 9.397, 7.69], [4.732, 4.597, 5.751], [8.635, 9.6, 5.839], [7.511, 1.642, 10.325], [4.48, 9.514, 21.669], [0.372, 2.649, 17.697], [6.54, 1.517, 15.011], [3.097, 5.961, 17.95], [4.253, 4.918, 13.511], [7.249, 0.768, 23.429], [1.951, 9.513, 21.463], [0.709, 2.515, 23.051], [7.249, 7.771, 23.44], [5.868, 7.968, 19.112], [7.249, 4.264, 23.435], [4.806, 4.269, 23.477], [4.215, 7.655, 18.031], [4.805, 7.763, 23.48], [4.484, 2.517, 21.664], [3.096, 2.776, 17.607], [3.186, 7.701, 19.862], [0.409, 5.752, 17.602], [3.137, 4.135, 19.806], [8.531, 0.668, 13.379], [5.954, 2.515, 23.058], [9.727, 9.514, 21.672], [6.869, 2.44, 19.355], [2.465, 7.434, 15.674], [1.852, 2.46, 19.256], [4.807, 0.767, 23.48], [7.2, 6.024, 21.48], [5.952, 9.514, 23.061], [8.268, 2.534, 17.818], [8.249, 7.712, 19.882], [6.368, 6.752, 15.63], [0.704, 6.015, 23.054], [4.383, 4.367, 18.218], [9.46, 0.829, 18.007], [2.282, 1.632, 11.848], [3.366, 7.765, 21.948], [5.948, 6.016, 23.061], [3.452, 1.672, 14.214], [8.374, 4.348, 19.766], [8.613, 7.767, 21.962], [2.544, 3.909, 13.273], [7.199, 9.516, 21.476], [7.082, 6.126, 19.308], [4.483, 6.017, 21.661], [10.061, 4.269, 23.482], [5.144, 8.314, 16.281], [2.002, 7.768, 23.427], [9.693, 0.894, 15.959], [9.729, 6.019, 21.668], [7.216, 9.505, 19.371], [1.824, 9.413, 19.389], [8.428, 0.872, 19.837], [3.369, 4.266, 21.946], [8.327, 9.745, 17.771], [3.038, 9.252, 17.808], [1.956, 2.518, 21.463], [0.586, 4.269, 19.596], [2.002, 4.262, 23.42], [1.61, 6.105, 19.357], [3.371, 0.765, 21.946], [8.617, 4.267, 21.96], [10.062, 0.767, 23.48], [9.732, 2.519, 21.668], [0.707, 9.513, 23.053], [8.215, 5.834, 17.644], [8.619, 0.766, 21.958], [2.002, 0.763, 23.417], [0.668, 7.832, 19.325], [0.007, 0.171, 14.388], [1.953, 6.022, 21.467], [10.06, 7.763, 23.484], [7.204, 2.521, 21.474], [8.962, 7.023, 12.25], [9.641, 4.367, 17.958], [4.543, 2.116, 15.961], [4.954, 9.826, 13.946], [5.961, 0.652, 19.245], [4.809, 6.611, 14.453], [9.984, 8.896, 13.715], [7.882, 3.682, 9.256], [7.568, 8.086, 14.474], [3.028, 0.83, 19.82], [0.331, 2.646, 15.715], [4.445, 0.386, 16.524], [4.267, 0.353, 18.502], [4.501, 3.999, 15.453], [0.832, 1.97, 13.966], [6.745, 0.08, 13.608], [3.414, 8.734, 14.873], [5.687, 2.81, 17.585], [9.433, 3.88, 15.58], [1.777, 9.987, 14.987], [8.13, 2.367, 15.803], [0.642, 0.518, 19.014]]}, "run_times": ["melt and quench of 2 cells with the learned potential PET-MAD, 64 runs (166 atoms): 2,204 to 5,526 s each on 4 vCPUs (AMD EPYC, Intel Xeon).", "r²SCAN relaxation, 127 runs (166 atoms): 460 to 5,782 s each on 16 vCPUs (AMD EPYC, Intel Xeon).", "HSE06 single point, 4 runs (166 atoms): 668 to 1,312 s each on 16 vCPUs (AMD EPYC, Intel Xeon)."]}